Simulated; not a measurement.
{"formula": "GdNiIn2", "space_group": "Cmcm", "property": "Bader charges", "method": {"name": "r²SCAN, with Bader's analysis of the density", "program": "our DFT code", "known_error": "In our tests on over 100 crystals, our DFT code's and VASP's mean charges of an element differed by 0.01 e in the median, and by about 0.3 e at most, in perchlorates, where our DFT code's match a calculation with all the electrons."}, "notes": ["A Bader charge is not an oxidation state: in a salt it's usually smaller, and in an alloy it also counts how the atoms share the space.", "Our own script averages the atoms' charges, and gives any maximum of the density on a bond between two like atoms of a non-metal or metalloid to those atoms.", "Electrons between the atoms, as in an electride, count as an atom's unless the density has a maximum there.", "The remaining notes are on the crystal's structure and ground state.", "r²SCAN can choose the wrong magnetic order in a metal."], "values": {"mean_charges_e": {"Gd": 1.44, "Ni": -0.84, "In": -0.3}, "mean_basin_volumes_Å3": {"Gd": 19.1, "Ni": 17.6, "In": 23.4}}, "structure": {"cell": {"a": 4.352, "b": 10.448, "c": 7.348}, "sites": [["Gd", "4c", 0, 0.0662, 0.25], ["Ni", "4c", 0, 0.7873, 0.25], ["In", "8f", 0, 0.3543, 0.0504]], "relaxed_in": "r²SCAN", "starting_structure": "a calculated one from the Open Quantum Materials Database"}, "ground_state": {"method": "r²SCAN", "program": "our DFT code", "energy_above_hull_meV_per_atom": 0, "magnetic_order": "ferromagnetic"}, "run_times": {"this_property": ["Our DFT code, r²SCAN single point with Bader charges (8 atoms, 768 k-points, spin-polarised): 67 s on 16 vCPUs (AMD EPYC)."]}}